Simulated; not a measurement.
{"formula": "Cu2ZnSnS4", "space_group": "I-4", "property": "infrared spectrum", "method": {"name": "r²SCAN, from the harmonic vibrations at Γ and the Born charges", "program": "dft", "known_error": "In our tests of r²SCAN on 200 measured infrared and Raman lines of 41 crystals, half of the frequencies were within 1.6% and nine in ten within 7%, soft ones worst, but no intensity was compared with a measurement."}, "notes": ["By symmetry, the optical modes are 3A, seen in Raman spectra alone; and 6B + 6E, seen in both Raman and infrared spectra.", "The lines are at their harmonic, transverse frequencies. Stability away from Γ wasn't calculated. Only some are described one by one, mostly the strongest. Intensities are areas, averaged over directions and for a mole of the formula as it's written. A relative one has the largest as 100. Brackets give the direction of the field that is absorbed. Only the main shares of the kinetic energy are given. A line with no motion named may still stretch bonds.", "The values leave out spin–orbit coupling.", "The remaining notes are on the crystal's structure and ground state.", "r²SCAN puts Cu's and Ag's filled d levels too high, so such a compound's gap is typically 0.6 to 1.1 eV too narrow, and can close."], "values": {"infrared_active_lines": 12, "strongest_line_cm-1": 248, "its_intensity_km_per_mol": 498, "total_intensity_km_per_mol": 1754, "highest_polar_longitudinal_frequency_cm-1": 358, "lines": [{"frequency_cm-1": 77, "symmetry": "E (⊥ c)", "relative_intensity": 0, "raman_active": true, "kinetic_energy": "Cu 69%"}, {"frequency_cm-1": 100, "symmetry": "E (⊥ c)", "relative_intensity": 0, "raman_active": true, "kinetic_energy": "Sn 32%, Zn 28%, Cu 26%"}, {"frequency_cm-1": 149, "symmetry": "E (⊥ c)", "relative_intensity": 0, "raman_active": true, "kinetic_energy": "Cu 58%, Zn 25%"}, {"frequency_cm-1": 167, "symmetry": "B (∥ c)", "relative_intensity": 0, "raman_active": true, "kinetic_energy": "Zn 38%, Cu 35%, Sn 22%"}, {"frequency_cm-1": 236, "symmetry": "B (∥ c)", "relative_intensity": 65, "raman_active": true, "kinetic_energy": "S 73%, Cu 18%", "motion": "stretches Cu–S"}, {"frequency_cm-1": 248, "symmetry": "E (⊥ c)", "relative_intensity": 100, "raman_active": true, "kinetic_energy": "S 75%", "motion": "stretches Cu–S"}, {"frequency_cm-1": 289, "symmetry": "E (⊥ c)", "relative_intensity": 46, "raman_active": true, "kinetic_energy": "S 80%", "motion": "stretches Zn–S and Cu–S"}, {"frequency_cm-1": 313, "symmetry": "B (∥ c)", "relative_intensity": 19, "raman_active": true, "kinetic_energy": "S 88%", "motion": "stretches Zn–S and Cu–S"}, {"frequency_cm-1": 331, "symmetry": "E (⊥ c)", "relative_intensity": 79, "raman_active": true, "kinetic_energy": "S 83%, Sn 17%"}, {"frequency_cm-1": 344, "symmetry": "B (∥ c)", "relative_intensity": 42, "raman_active": true, "kinetic_energy": "S 85%, Sn 15%"}], "all_absorbing_lines_cm-1": [77, 89, 99, 100, 149, 167, 236, 248, 289, 313, 331, 344], "their_relative_intensities": [0, 1, 0, 0, 0, 1, 65, 100, 46, 19, 79, 42]}, "structure": {"cell": {"a": 5.414, "c": 10.821}, "sites": [["Cu", "2a", 0, 0, 0], ["Cu", "2c", 0, 0.5, 0.25], ["Zn", "2b", 0, 0, 0.5], ["Sn", "2d", 0, 0.5, 0.75], ["S", "8g", 0.2423, 0.2642, 0.3791]], "relaxed_in": "r²SCAN", "starting_structure": "a measured one from the Crystallography Open Database"}, "measured": ["The measured highest Raman-active phonon that isn't an LO mode is 352 cm⁻¹, by polarised Raman scattering, on a single crystal (Guc et al., Scientific Reports, 2016).", "A measured frequency includes anharmonicity, which a harmonic one leaves out, and a mode that the measurement doesn't see can lie higher."], "ground_state": {"method": "r²SCAN", "program": "dft", "energy_above_hull_meV_per_atom": 2, "magnetic_order": "none"}, "notes_on_the_results": {"notes": ["The measured lines, matched by symmetry and order, are from Guc et al. (PMC4726006).", "The Born charges, as means over directions and each element's atoms, are 0.79 for Cu, 2.09 for Zn, 3.20 for Sn and −1.72 for S."]}, "run_times": {"this_property": ["r²SCAN DFPT Γ-point phonons, permittivity and Born charges with their ground state (8 atoms, 245 k-points): 17 min on 16 vCPUs (AMD EPYC)."]}}